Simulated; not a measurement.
{"formula": "Sc8RhSn2", "space_group": "Immm", "property": "plasma frequency and Fermi velocity", "method": {"name": "r²SCAN", "program": "The DFT code and BoltzTraP2 26.3.1", "known_error": "In our tests on 28 metals, its plasma frequencies missed the measured ones by 13% in the median and were mostly too high, most of all in the magnets Fe and FeSn, at 1.7 and 2.6 times the measured."}, "notes": ["BoltzTraP2 interpolated the bands from 980 irreducible k-points. The sums over the Fermi surface are at 300 K, without spin–orbit coupling. The plasma frequency is Drude's, unscreened. All electrons are taken to have one mean free path λ, which isn't calculated. Correlations that make electrons heavier are left out.", "These are the figures of the magnetic order that is given, and can change much with that order.", "The remaining notes are on the crystal's structure and ground state.", "r²SCAN can give a metal moments that are too large, or that the real one lacks, and can choose the wrong order."], "structure": {"cell": {"a": 5.064, "b": 6.564, "c": 14.759}, "sites": [["Sc", "4g", 0, 0.2518, 0], ["Sc", "4i", 0, 0, 0.1857], ["Sc", "8l", 0, 0.2414, 0.3696], ["Rh", "2b", 0, 0.5, 0.5], ["Sn", "4j", 0.5, 0, 0.3144]], "relaxed_in": "r²SCAN", "starting_structure": "a calculated one from the Alexandria database"}, "values": {"plasma_frequency_eV": 2.13, "rms_fermi_velocity_1e5_m_per_s": 2.45, "resistivity_times_mean_free_path_1e-16_ohm_m2": 28.3, "lowest_plasma_frequency_eV": 1.79, "highest_plasma_frequency_eV": 2.57, "resistivity_times_mean_free_path_along_best_axis_1e-16_ohm_m2": 19.8, "resistivity_times_mean_free_path_along_worst_axis_1e-16_ohm_m2": 38.0, "spin_polarisation_of_current_percent": -11}, "ground_state": {"method": "r²SCAN", "program": "dft", "energy_above_hull_meV_per_atom": 77, "magnetic_order": "ferromagnetic"}, "notes_on_the_results": {"notes": ["The plasma frequency is 2.57 eV along b, 1.95 along c and 1.79 along a, with a root mean square of 2.13.", "The resistivity times λ is 19.8 × 10⁻¹⁶ Ω m² along b, 34.4 along c and 38.0 along a, with a harmonic mean of 28.3.", "The mean plasma frequency is 1.42 eV for the majority spin and 1.59 eV for the minority spin, which add in squares. In these sums the two spins have 0.36 and 0.29 states per eV and atom, with root-mean-square velocities of 2.19 and 2.74 × 10⁵ m/s. With one relaxation time, the current's spin polarisation is 11%, in favour of the minority spin."]}, "run_times": {"this_property": ["r²SCAN single point with band energies, 8 runs (11 atoms, 480 k-points, spin-polarised): from 36 s (bands at 65 k-points) to 67 s (bands at 320 k-points) on 16 vCPUs (AMD EPYC), summing to 6.6 min.", "BoltzTraP2, band interpolation and Boltzmann transport, 4 runs (11 atoms, 17 bands): from 4 s (65 irreducible k-points) to 9 s (980 irreducible k-points) on 4 vCPUs (AMD EPYC), summing to 23 s.", "Together these used 1.8 vCPU-hours."]}}